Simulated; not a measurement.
{"material": "amorphous Ta₅₉La₄₁ oxide", "family": "amorphous high-κ oxides", "design": {"base": "Ta", "second": "La", "second_percent": 41, "third": null, "third_percent": 0, "fourth": null, "fourth_percent": 0, "nitrogen": 0}, "nominal_atomic_percent": {"La": 13.27, "O": 67.64, "Ta": 19.09}, "method": "One cell of this glass, which learned potentials quenched from the melt and DFT then relaxed. One cell's values scatter about the glass's. Springs kept the hot anions from pairing. So fast a quench leaves more disorder than a real glass has, and the composition may really crystallise or unmix. VASP then calculated the cells in r²SCAN+rVV10 at one k-point, without spin. A learned potential proposes how the ions follow a strain or a field, and directions in which it slides are pinned. That can leave one cell's modulus a fifth too high. The moduli are Voigt's averages, an upper bound. Neighbours are counted within 1.32 times the cation's usual distance to its three nearest anions, and their means are over the cations. The mean bond length averages each kind of bond's median. The formation energy is from the elements' crystals and molecules, with no correction. The electrons' responses are plain r²SCAN's. The spectrum is of independent electrons on a finer mesh, with the empty bands raised by HSE06's shift. Tauc's line is fitted where α is 30,000 to 200,000 per cm, and no gap is given where it ends well below the cells' lowest transitions. The index is at 633 nm, from ε∞ in a finite field, with that spectrum's dispersion.", "check_against_measurements": {"summary": "Against measurements on dense films and bulk glasses of oxides and oxynitrides, this method's mean error, and its root-mean-square error in a change, were: density 1% low and 5% (45 cases); Young's modulus 18% low and 21% (29 cases); index 1% high and 3% (34 cases); dielectric constant κ 3% low and 37% (76 cases); Tauc gap 13% low and 23% (31 cases, and 1 with no value). Over amorphous materials of all sorts, they were 1% high and 2% for 50 bond lengths, and 1% high and 13% for 53 coordination numbers. No formation energy or thermal conductivity was compared.", "properties": {"density": {"bar": "met", "least_change_taken_as_resolved": "12%"}, "Young's modulus": {"bar": "missed, with an error in a change of 21% (23% among films), against a bar of 11% and 64% for predicting no change", "least_change_taken_as_resolved": "26%"}, "refractive index": {"bar": "missed, with an error in a change of 4.1% among films, against a bar of 3.5% and 19% for predicting no change", "least_change_taken_as_resolved": "7%"}, "dielectric constant κ": {"bar": "missed, with an error in a change of 37% (45% among films), against a bar of 15% and 90% for predicting no change", "least_change_taken_as_resolved": "57%"}, "Tauc gap": {"bar": "missed, with an error in a change of 23%, against a bar of 9% and 39% for predicting no change", "least_change_taken_as_resolved": "26%"}, "mean bond length": {"bar": "missed, with an error in a change of 2.7% among films, against a bar of 2% and 22% for predicting no change", "least_change_taken_as_resolved": "4%"}, "mean coordination number": {"bar": "missed, with an error in a change of 13% (15% among films), against a bar of 10% and 69% for predicting no change", "least_change_taken_as_resolved": "17%"}}}, "known_limit": "In the comparison with measurements, five of nine films with much La or Zr had a calculated κ of 1.6 to 1.8 times the measured one, though two of LaLuO₃ had a third too little. So a rise in κ that comes from adding either may not be real.", "atoms_in_the_cell": {"La": 13, "O": 67, "Ta": 19}, "density_g_per_cm3": 7.574, "youngs_modulus_gpa": 100.899, "mean_coordination": 6.688, "mean_bond_length_angstrom": 2.221, "formation_energy_ev_per_atom": -3.373, "bulk_modulus_gpa": 93.961, "shear_modulus_gpa": 38.19, "failures": [], "structure_from_the_learned_potential": {"cubic_cell_side_angstrom": 11.372, "positions_angstrom": {"La": [[9.261, 1.0, 3.82], [4.785, 0.92, 8.455], [9.279, 1.31, 8.962], [4.807, 8.563, 0.142], [0.703, 10.75, 5.78], [0.187, 2.651, 0.407], [6.866, 6.467, 8.286], [9.341, 7.206, 5.39], [1.919, 2.869, 3.9], [2.409, 8.216, 3.409], [9.452, 9.044, 10.171], [3.205, 5.109, 9.422], [3.276, 8.346, 8.023]], "O": [[3.092, 7.07, 5.506], [7.217, 2.406, 3.999], [0.028, 1.542, 4.678], [6.023, 3.158, 1.388], [2.471, 1.13, 8.921], [10.831, 5.172, 0.451], [8.12, 10.562, 8.403], [10.896, 0.75, 1.933], [2.39, 0.746, 2.224], [4.297, 10.939, 10.55], [2.544, 3.641, 7.725], [8.154, 8.204, 3.608], [4.95, 3.302, 9.176], [11.358, 9.695, 0.414], [8.145, 5.266, 1.003], [7.841, 8.266, 6.915], [4.734, 9.941, 7.317], [2.967, 9.967, 5.061], [4.27, 2.803, 3.117], [4.453, 5.609, 3.135], [3.765, 0.982, 6.321], [4.792, 4.941, 0.062], [9.201, 1.666, 6.62], [8.914, 6.449, 9.59], [6.632, 1.548, 10.43], [10.086, 6.389, 3.035], [2.098, 9.465, 9.953], [7.615, 0.703, 2.114], [0.663, 9.95, 3.397], [7.265, 4.469, 10.011], [2.41, 4.241, 1.721], [5.294, 7.682, 9.429], [10.831, 3.386, 8.003], [1.646, 0.341, 11.297], [0.075, 1.379, 9.735], [9.519, 3.225, 10.563], [0.071, 3.693, 2.635], [4.624, 8.844, 2.875], [0.252, 7.405, 5.748], [4.704, 5.861, 7.323], [5.799, 6.995, 4.996], [1.831, 10.268, 7.64], [8.923, 0.092, 11.044], [9.148, 7.861, 0.805], [9.445, 3.366, 4.724], [1.456, 3.703, 10.142], [11.364, 7.644, 10.119], [7.76, 5.495, 3.645], [6.496, 7.44, 1.868], [9.185, 10.463, 5.544], [6.311, 9.691, 4.995], [5.84, 4.182, 5.414], [0.389, 4.337, 5.689], [6.426, 0.302, 6.579], [2.458, 9.439, 1.258], [1.855, 6.303, 7.739], [1.138, 7.086, 1.495], [1.352, 5.95, 3.793], [5.174, 0.44, 4.01], [6.881, 9.757, 0.015], [8.241, 5.287, 6.363], [10.815, 10.487, 8.834], [3.889, 2.354, 0.057], [2.867, 7.17, 10.682], [0.639, 1.435, 7.007], [5.289, 0.428, 1.405], [2.954, 4.525, 5.298]], "Ta": [[7.71, 4.205, 4.895], [1.309, 8.157, 11.247], [5.863, 1.679, 2.872], [1.457, 5.949, 5.954], [1.182, 11.018, 9.316], [1.264, 2.656, 8.539], [7.21, 0.153, 0.321], [10.686, 2.721, 6.194], [0.241, 5.559, 2.336], [4.248, 4.328, 1.855], [3.517, 0.642, 0.523], [5.919, 3.421, 10.738], [4.539, 10.861, 5.619], [9.183, 5.054, 10.832], [7.667, 10.213, 6.634], [6.157, 8.274, 3.735], [8.32, 6.886, 2.053], [4.513, 5.551, 5.488], [0.871, 10.815, 1.722]]}}, "structure_relaxed_by_dft": {"cubic_cell_side_angstrom": 11.146, "positions_angstrom": {"La": [[8.681, 0.669, 4.015], [4.344, 0.91, 8.23], [8.522, 2.156, 8.472], [5.111, 8.372, 0.273], [0.367, 10.034, 5.862], [10.868, 2.318, 0.261], [6.798, 6.178, 8.118], [9.335, 6.923, 5.353], [2.509, 2.081, 4.401], [2.528, 8.067, 3.51], [9.184, 8.803, 9.613], [2.643, 5.231, 9.546], [3.516, 8.388, 8.057]], "O": [[3.218, 6.989, 5.693], [6.815, 2.301, 3.812], [10.744, 1.14, 4.915], [5.831, 3.058, 1.175], [2.143, 1.341, 8.571], [11.007, 4.607, 0.97], [7.903, 10.821, 8.175], [10.439, 0.638, 2.002], [2.203, 0.678, 2.141], [3.73, 10.478, 10.018], [1.51, 4.525, 7.629], [7.997, 7.775, 3.487], [4.267, 3.272, 8.922], [10.974, 9.261, 0.602], [8.405, 4.824, 0.836], [7.936, 8.121, 7.253], [5.295, 9.966, 7.11], [3.122, 9.744, 5.087], [4.272, 2.935, 3.056], [4.646, 5.763, 3.351], [4.066, 1.037, 5.984], [4.642, 4.935, 0.051], [8.494, 2.393, 5.977], [8.871, 6.491, 9.314], [6.199, 1.466, 9.926], [10.025, 5.997, 3.096], [1.379, 9.087, 9.679], [7.402, 0.698, 1.924], [0.62, 9.664, 3.46], [6.901, 4.021, 9.36], [2.519, 4.602, 1.859], [5.533, 7.73, 9.308], [10.3, 3.167, 7.378], [1.268, 0.324, 10.978], [10.862, 1.346, 9.062], [9.696, 3.796, 9.873], [0.66, 3.484, 3.644], [4.729, 8.363, 2.74], [0.336, 7.646, 5.853], [4.455, 5.644, 7.635], [5.932, 6.65, 5.463], [2.08, 10.294, 7.501], [8.762, 1.023, 10.718], [9.225, 7.235, 0.644], [9.254, 3.386, 3.967], [1.279, 3.431, 9.958], [0.307, 6.544, 10.342], [7.393, 5.252, 3.603], [6.5, 6.861, 1.665], [9.047, 9.889, 5.548], [6.115, 9.075, 4.78], [5.71, 3.915, 5.652], [10.938, 5.009, 5.718], [6.777, 0.208, 5.512], [2.403, 9.388, 1.209], [1.85, 6.891, 7.871], [1.218, 6.908, 1.739], [1.479, 6.092, 4.112], [4.693, 0.365, 3.529], [7.282, 9.654, 10.891], [8.154, 5.084, 6.296], [10.632, 10.081, 8.184], [3.696, 2.053, 11.137], [3.048, 7.338, 10.665], [1.221, 2.369, 6.257], [5.18, 0.141, 1.006], [2.841, 4.429, 5.462]], "Ta": [[7.528, 3.882, 4.963], [1.324, 7.944, 0.122], [5.693, 1.611, 2.531], [1.456, 5.973, 6.206], [1.022, 10.843, 9.017], [0.89, 2.781, 8.181], [7.138, 0.318, 0.067], [10.502, 3.027, 5.415], [0.6, 5.176, 2.7], [4.325, 4.518, 1.97], [3.245, 0.353, 0.444], [5.466, 3.343, 10.31], [4.799, 10.558, 5.226], [9.778, 5.475, 10.678], [7.433, 9.906, 6.636], [6.093, 7.425, 3.688], [8.341, 6.301, 2.017], [4.436, 5.386, 5.794], [0.65, 10.533, 1.808]]}}, "run_times": ["melt and quench on the learned potential PET-MAD-S 1.6, 6 runs (98 to 99 atoms): 5,166 to 6,455 s each on 4 vCPUs (Intel Xeon).", "r²SCAN+rVV10 relaxation in VASP, 6 runs (98 to 99 atoms): 537 to 20,572 s each on 16 vCPUs (AMD EPYC, Intel Xeon).", "r²SCAN response to a field in VASP, 4 runs (99 atoms): 1,926 to 4,136 s each on 16 vCPUs (AMD EPYC).", "r²SCAN+rVV10 force constants in VASP, 4 runs (99 atoms): 919 to 2,140 s each on 16 vCPUs (AMD EPYC, Intel Xeon).", "r²SCAN+rVV10 elastic constants in VASP, 6 runs (98 to 99 atoms): 1,177 to 3,956 s each on 16 vCPUs (AMD EPYC, Intel Xeon).", "HSE06 levels in VASP, 4 runs (99 atoms): 327 to 465 s each on 16 vCPUs (AMD EPYC).", "r²SCAN optical spectrum in VASP, 4 runs (99 atoms): 550 to 1,857 s each on 16 vCPUs (AMD EPYC, Intel Xeon)."]}